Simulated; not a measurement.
{"property": "core-level binding energies and their shifts (XPS)", "surface": "α-cristobalite SiO₂(101) with 4.9 single silanols per nm²", "species": "What this step leaves on the surface.", "step": "Hydrogen abstraction by a radical, on α-cristobalite SiO₂(101) with 4.9 single silanols per nm²: first SiH(NMe₂)₃ binds at O–H and loses NMe₂ as HNMe₂; and in this step the radical H takes a hydrogen from the grafted group's central atom", "equation": "O–SiH(NMe₂)₂* + H → O–Si(NMe₂)₂* + H₂", "notation": "A star marks what is bound to the surface. The atoms before a grafted atom count the surface's hydrogens that its ligands have taken, and it may be bonded to more. NMe₂ is dimethylamido.", "molecules": ["SiH(NMe₂)₃, tris(dimethylamino)silane (3DMAS)", "H, hydrogen atom", "H₂, hydrogen"], "structure_from": "r²SCAN+rVV10 in our DFT code relaxed it, after a search with a learned potential. In that functional the step's energy is -0.55 eV, where a negative one is downhill. That doesn't show that the step occurs, and the product may have lower forms.", "series": ["Core levels after a step on several surfaces: first SiH(NMe₂)₃ binds at X–H and loses NMe₂ as HNMe₂; and in this step the radical H takes a hydrogen from the grafted group's central atom, changing the surface", "Core levels after a step on α-cristobalite SiO₂(101) with 4.9 single silanols per nm²: first a precursor of Si binds at O–H and loses NMe₂ as HNMe₂; and in this step the radical H takes a hydrogen from the grafted group's central atom, changing the rest of the precursor", "Core levels after a step on α-cristobalite SiO₂(101) with 4.9 single silanols per nm²: first SiH(NMe₂)₃ binds at O–H and loses NMe₂ as HNMe₂; and in this step the radical R takes a hydrogen from the grafted group's central atom, changing the radical R"], "slab": "The slab was cut from the bulk crystal, with two sheets of tetrahedra. Its lowest layers are held at the bulk's places, and their cut bonds are capped with H. Its top was annealed with the learned potential PET-MAD-S 1.6, and r²SCAN+rVV10 then chose among several forms. Here its cell has 64 O, 33 Si, 27 H, 4 C and 2 N in all, on 1.63 nm², which makes 0.61 of the added species per nm².", "definition": "A binding energy is the energy that takes one electron out of that atom's core shell, with the other electrons relaxed and the nuclei held, as in the main line of an X-ray photoelectron spectrum (XPS). It counts from the clean face's vacuum level, with the substrate's own lines held where they are on the clean face, as spectra are aligned in practice. A measured spectrum counts from the sample's Fermi level, and so lies several eV lower, so it's the distances between the lines here, the substrate's included, that compare with one. A shift is this line less the other, so that a positive one is a higher binding energy. Its initial-state part is the change in the depth of the shell's Kohn–Sham level without a hole, and its final-state part is the rest, which is negative where the hole is better screened. Satellites, multiplets and vibrations are left out.", "method": "Plane-wave PAW DFT in VASP 6.6.1, in r²SCAN, HSE06 and PBEsol, all on that one structure, with a cutoff of 450 eV, real-space projectors, Gaussian smearing of 0.05 eV, the Γ point, and the Coulomb kernel cut off across the vacuum. The PAW files are O, Si_GW, H, C and N_GW. Each energy is the difference of two self-consistent total energies, with and without the hole (ΔSCF). The hole is spherical and has no spin, and the rest of the core is frozen. The runs are spin-polarised, with the total moment held at 1 μB. The electron leaves the slab. Our own classical correction turns the thin slab, with a hole in every cell, into a thick solid with one hole. It treats the hole as a charge in a layered dielectric (after Komsa and Pasquarello, Phys. Rev. Lett. 110, 095505, 2013), whose permittivity is the slab's own answer to a field in r²SCAN. With a hole the bands' fillings are held, with few or no empty bands, so VASP's warnings of too few bands and of their order are expected. The energy is minimised until a step gains under 3 meV, or for at most 21 steps (twice, if those still gain over 30), in PBEsol from the ground state's orbitals, and then in each other functional from the last one's. That aims at the state which grows out of the ground state, though where the hole pulls an empty level down, electrons can drift into it. Charges are Bader's, from critic2, and count the hole's own. They're only a rough guide to a shift, since a hole makes its atom's basin swell, and the border between two atoms of one element moves easily. So a species' gain of Bader electrons overstates what the hole draws from the slab, most of all where its atom is bonded to the surface. A bond here is a distance within about 0.4 Å of the sum of two covalent radii. For H that is 0.3 Å, so a line's fragment may be named without an H that bridges to the surface.", "scale": "The calculation gives only differences, so each functional is made to match one measured line of each element, which no shift depends on: Si 2p3/2 at 107.1 eV in SiH4 gas (our estimate from the 107.3 eV that Ozaki et al., 2016 give for Si 2p, which we take for the doublet's centre); N 1s at 405.52 eV in NH3 gas (as given by Jana and Herbert, 2023); C 1s at 290.84 eV in CH4 gas (as given by Wang and Chong, 2025); O 1s at 539.9 eV in H2O gas (as given by Ozaki et al., 2016).", "known_errors": "Our lab check was on OH, water and small molecules on oxides, half of them on TiO₂. r²SCAN missed 14 measured shifts between two lines of one element in one sample by 0.30 eV on average, or 11% of their mean size (HSE06 by 0.31 eV and PBEsol by 0.29 eV), and by 1.1 at most, and had the right sign in 14 of the 14 of 0.2 eV or more. It missed 4 distances between lines of unlike elements by 0.34 eV on average, or 0.16% (HSE06 by 0.26 eV and PBEsol by 0.53 eV), and by 0.5 at most. That met our own marks. It had no case like this one, with such a species on this sort of substrate, so these values' errors may be larger. On the molecules by which we chose the PAW files, r²SCAN's shifts differed on average from those of all-electron PySCF, whose whole core relaxes, by 0.18 eV for Si (7%; 6 molecules; 0.11 eV in the final-state part alone), 0.04 eV for N (1%; 8 molecules; 0.02 eV in the final-state part alone), 0.05 eV for C (1%; 10 molecules; 0.03 eV in the final-state part alone) and 0.03 eV for O (2%; 8 molecules; 0.05 eV in the final-state part alone). In tests on a few insulators and semiconductors, a line moved by 0.03 eV on average and 0.16 at most with the holes twice as far apart, at the same coverage (21 holes, in PBEsol); by 0.03 eV on average and 0.10 at most with a thicker slab (9 holes, in PBEsol); by 0.01 eV on average and 0.08 at most with a finer k-mesh (15 holes, in PBEsol); by 0.03 eV on average and 0.13 at most with a cutoff of 600 eV and exact projectors (9 holes, in r²SCAN). Between our thin slabs of one compound, the distance of the substrate's own lines from each other varies by up to about 0.4 eV (0.7 in SrTiO₃). No shift of a surface species from a free molecule was checked against measurements, and such a one also has the error of the face's vacuum level. The lines are for this coverage, and include the field of the species in the other cells. In three PBEsol tests outside metals, a quarter of the coverage moved a line by 0.14 to 0.37 eV, or 14 to 27% of the species' change to the vacuum level. A line also depends on its structure: bonds 0.02 Å shorter moved one molecule's Hf 4f by 0.22 eV.", "substrate": {"about": "Its own lines are of a hole on one atom near the clean slab's middle, which is only 4 Å under its outermost atoms, moved by their initial-state shifts to the mean of that element's atoms there.", "binding_energy_eV": {"Si 2p3/2": {"r²SCAN": 108.64, "HSE06": 108.69, "PBEsol": 108.4}, "O 1s": {"r²SCAN": 537.97, "HSE06": 537.95, "PBEsol": 537.94}}, "electronic_permittivity_in_the_slab's_middle_in_r²SCAN": 2.2, "change_of_the_vacuum_level_from_the_clean_face's_in_r²SCAN_eV": -0.54}, "lines": [{"line": "Si 2p3/2", "atom": "Si1", "which_is": "Si in C4H12N2Si, bonded to 2 N, and to O of the surface", "atoms_like_it_with_itself": 1, "bond_lengths_ang": {"N": [1.71, 1.77], "surface O": [1.63]}, "height_over_the_clean_face's_outermost_heavy_atom_ang": 1.6, "binding_energy_eV": {"r²SCAN": 106.93, "HSE06": 107.04, "PBEsol": 106.82}, "shifts": [{"from": "the substrate's own line", "eV": {"r²SCAN": -1.72, "HSE06": -1.65, "PBEsol": -1.59}, "initial-state_part_in_r²SCAN_eV": -1.04, "final-state_part_in_r²SCAN_eV": -0.68}, {"from": "free SiH(NMe2)3's Si bonded to H and 3 N", "eV": {"r²SCAN": 0.77, "HSE06": 0.83, "PBEsol": 0.73}, "initial-state_part_in_r²SCAN_eV": 1.6, "final-state_part_in_r²SCAN_eV": -0.83}], "in_r²SCAN": {"bader_charge_without_and_with_the_hole_e": [2.3, 2.31], "species'_gain_of_bader_electrons_with_the_hole": 0.23, "moment_without_and_with_the_hole_muB": [0.25, 0.19], "correction_for_the_hole's_images_already_included_eV": 2.24}}, {"line": "N 1s", "atom": "N2", "which_is": "N in C4H12N2Si, bonded to 2 C and Si", "atoms_like_it_with_itself": 1, "bond_lengths_ang": {"C": [1.45, 1.45], "Si": [1.71]}, "height_over_the_clean_face's_outermost_heavy_atom_ang": 2.1, "binding_energy_eV": {"r²SCAN": 404.13, "HSE06": 404.16, "PBEsol": 404.26}, "shifts": [{"from": "free SiH(NMe2)3's N bonded to 2 C and Si", "eV": {"r²SCAN": 0.38, "HSE06": 0.37, "PBEsol": 0.35}, "initial-state_part_in_r²SCAN_eV": 1.15, "final-state_part_in_r²SCAN_eV": -0.77}], "in_r²SCAN": {"bader_charge_without_and_with_the_hole_e": [-1.56, -1.34], "species'_gain_of_bader_electrons_with_the_hole": 0.1, "correction_for_the_hole's_images_already_included_eV": 2.28}}, {"line": "N 1s", "atom": "N3", "which_is": "N in C4H12N2Si, bonded to 2 C and Si", "atoms_like_it_with_itself": 1, "bond_lengths_ang": {"C": [1.46, 1.47], "Si": [1.77]}, "hydrogen_bonds": ["accepted from O, 1.63 Å from the H"], "height_over_the_clean_face's_outermost_heavy_atom_ang": 1.7, "binding_energy_eV": {"r²SCAN": 404.41, "HSE06": 404.47, "PBEsol": 404.56}, "shifts": [{"from": "free SiH(NMe2)3's N bonded to 2 C and Si", "eV": {"r²SCAN": 0.67, "HSE06": 0.68, "PBEsol": 0.65}, "initial-state_part_in_r²SCAN_eV": 1.53, "final-state_part_in_r²SCAN_eV": -0.86}], "in_r²SCAN": {"bader_charge_without_and_with_the_hole_e": [-1.5, -1.32], "species'_gain_of_bader_electrons_with_the_hole": 0.13, "correction_for_the_hole's_images_already_included_eV": 2.25}}, {"line": "C 1s", "atom": "C4", "which_is": "C in C4H12N2Si, bonded to 3 H and N", "atoms_like_it_with_itself": 4, "bond_lengths_ang": {"H": [1.09, 1.09, 1.1], "N": [1.47]}, "height_over_the_clean_face's_outermost_heavy_atom_ang": 1.6, "binding_energy_eV": {"r²SCAN": 291.11, "HSE06": 291.14, "PBEsol": 291.05}, "shifts": [{"from": "free SiH(NMe2)3's C bonded to 3 H and N", "eV": {"r²SCAN": -0.03, "HSE06": 0.0, "PBEsol": -0.06}, "initial-state_part_in_r²SCAN_eV": 0.65, "final-state_part_in_r²SCAN_eV": -0.68}], "in_r²SCAN": {"bader_charge_without_and_with_the_hole_e": [0.3, -0.78], "species'_gain_of_bader_electrons_with_the_hole": 0.08, "range_of_the_like_atoms'_initial-state_shifts_from_this_one_eV": [-0.04, 0.27], "correction_for_the_hole's_images_already_included_eV": 2.24}}, {"line": "O 1s", "atom": "O5", "which_is": "surface O bonded to Si, and to Si of the species", "atoms_like_it_with_itself": 1, "bond_lengths_ang": {"Si": [1.61], "species Si": [1.63]}, "height_over_the_clean_face's_outermost_heavy_atom_ang": 0.1, "binding_energy_eV": {"r²SCAN": 537.66, "HSE06": 537.62, "PBEsol": 537.65}, "shifts": [{"from": "the substrate's own line", "eV": {"r²SCAN": -0.31, "HSE06": -0.33, "PBEsol": -0.29}, "initial-state_part_in_r²SCAN_eV": -0.09, "final-state_part_in_r²SCAN_eV": -0.22}], "in_r²SCAN": {"bader_charge_without_and_with_the_hole_e": [-1.63, -0.92], "correction_for_the_hole's_images_already_included_eV": 2.13}}], "agreement_of_the_functionals": {"shifts_whose_sign_they_agree_on": 5, "shifts_whose_sign_they_disagree_on": 0, "other_shifts_within_0.1_eV_of_zero_in_one_or_more": 1, "their_mean_span": "0.06 eV, or 10% of the shifts' mean size"}, "clean_face's_top_atoms'_binding_energies_in_r²SCAN_eV": ["O bonded to H and Si, 0.3 Å deep: 538.52", "Si bonded to 4 O, 1.4 Å deep: 108.74", "O bonded to 2 Si, 1.3 Å deep: 538.13", "Si bonded to 4 O, 1.8 Å deep: 108.64", "O bonded to 2 Si, 1.9 Å deep: 538.04", "Si bonded to 4 O, 2.3 Å deep: 108.73", "O bonded to 2 Si, 2.9 Å deep: 537.98", "Si bonded to 4 O, 2.9 Å deep: 108.63"], "structure": {"about": "In Å, with z along the outward normal. The atoms with lines are numbered, and the rest of the species and the slab's nearest atoms follow.", "cell_ang": [[12.857, 0.0, 0.0], [-2.052, 12.692, 0.0], [0.0, 0.0, 23.0]], "atoms": ["Si1 0.00 0.00 0.00", "N2 -0.23 1.63 0.46", "N3 -1.55 -0.85 0.07", "C4 -1.48 -2.32 0.00", "O5 0.51 -0.12 -1.55", "C -2.55 -0.42 1.05", "H -0.71 -2.63 -0.71", "H -2.44 -2.72 -0.34", "H -1.24 -2.76 0.97", "H -3.52 -0.84 0.77", "H -2.64 0.66 1.04", "H -2.31 -0.76 2.06", "C -0.33 1.95 1.87", "C 0.03 2.81 -0.36", "H -0.45 1.04 2.46", "H -1.20 2.60 2.06", "H 0.56 2.47 2.23", "H 0.99 3.27 -0.11", "H 0.01 2.58 -1.42", "H -0.76 3.56 -0.18", "Si 0.74 0.50 -3.02", "H -2.37 -0.52 -1.30", "O 0.88 -3.77 -1.89", "O -0.60 1.32 -3.42", "O 2.00 1.51 -2.97", "O -3.02 -0.29 -2.05", "O 0.95 -0.67 -4.11", "H 1.79 -3.60 -1.61", "H -3.13 1.83 -1.68", "O -3.31 2.78 -1.66", "O -1.74 4.56 -2.97", "O -2.27 -2.52 -3.42", "O 0.78 4.78 -3.66", "Si 0.65 -4.36 -3.38", "O -3.43 -4.88 -2.95", "Si -3.11 -1.12 -3.44", "O 2.54 5.87 -1.96", "O -0.90 -4.68 -3.62", "Si -3.01 3.56 -3.06"]}, "run_times": ["the ground state of a slab in VASP, in PBEsol and then r²SCAN and then HSE06, with its answer to a field (130 atoms): 2,807 s on 16 vCPUs (AMD EPYC).", "a core hole of a slab in VASP, in PBEsol and then r²SCAN and then HSE06, 5 runs (130 atoms): 1,362 to 1,854 s each on 16 vCPUs (AMD EPYC, Intel Xeon)."]}